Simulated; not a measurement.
{"formula": "GaNb3(PO4)6", "space_group": "R3", "property": "relaxed structure and formation energy", "method": {"name": "r²SCAN", "program": "dft", "known_error": "On oxides and halides in our tests, it missed measured formation enthalpies by 0.07 eV per atom and volumes by 1% on average. Its competing phases and elements may have used any of our builds. Put on one zero, their energies agreed within 0.13 meV per atom in nine of ten, but about one magnetic run in fifty ended in another state."}, "notes": ["A learned potential took the relaxation's first steps, and DFT finished it. No distortion of lower symmetry was looked for, except any that an order of spins or orbitals brings, so the crystal may be unstable against one.", "The hull is built from a list of measured and predicted phases of these elements, in the same method. Most of those were relaxed by a learned potential and then loosely by DFT, which in a few left the potential's cell as it was.", "In our tests the cohesive energies of 22 transition metals missed by 0.4 eV per atom on average, and a compound carries its elements' errors in proportion.", "A label such as Nb1 counts that element's sites, in the structure's order.", "Our list of phases has no other structure of this formula, so none was compared.", "In a wide-gap oxide of Ti, V, Nb, Ta, Mo or W, the gap in r²SCAN is typically 0 to 15% below the measured edge of absorption, by our tests."], "values": {"formation_energy_eV_per_atom": -2.561, "energy_above_hull_meV_per_atom": 0, "cohesive_energy_eV_per_atom": 5.81, "band_gap_eV": 3.49, "gap_is_direct": false, "least_direct_gap_eV": 3.53, "density_g_per_cm3": 3.21, "volume_Å3_per_atom": 13.96, "magnetic_order": "none", "dimensions_of_bonding": 3, "is_polar": true, "nearest_neighbours_Å": {"P–O": 1.49, "Ga–O": 1.94, "Nb–O": 1.94}, "neighbours": {"Ga": "6 O (3 at 1.94 and 3 at 1.96 Å) [GaO₆ octahedron]", "Nb1, Nb2 and Nb3": "6 O at 1.94 to 1.99 Å [NbO₆ octahedron, angles 87 to 94°]", "P1 and P2": "4 O at 1.49 to 1.55 Å", "O1, O2, O3, O5, O6 and O7": "1 P at 1.54 to 1.55 Å and 1 Nb at 1.94 to 1.99 Å (P–O–Nb 152 to 160°)", "O4 and O8": "1 P at 1.49 Å and 1 Ga at 1.94 to 1.96 Å (P–O–Ga 148°)"}, "lowest_mixture_of_other_formulas": [{"formula": "NbO(PO4)", "space_group": "P2_1/c", "share_of_atoms": 0.618, "formation_energy_eV_per_atom": -2.694, "structure_is_from": "the Materials Project"}, {"formula": "GaP3O9", "space_group": "Cc", "share_of_atoms": 0.382, "formation_energy_eV_per_atom": -2.287, "structure_is_from": "the Materials Project"}], "energy_above_that_mixture_meV_per_atom": -22}, "structure": {"cell": {"a": 8.607, "c": 22.185}, "sites": [["Ga", "3a", 0, 0, 0.0011], ["Nb", "3a", 0, 0, 0.2181], ["Nb", "3a", 0, 0, 0.4997], ["Nb", "3a", 0, 0, 0.7156], ["P", "9b", 0.0045, 0.726, 0.1054], ["P", "9b", 0.0101, 0.2917, 0.6089], ["O", "9b", 0.0127, 0.1936, 0.2665], ["O", "9b", 0.0191, 0.1938, 0.552], ["O", "9b", 0.0463, 0.8364, 0.7629], ["O", "9b", 0.0541, 0.8468, 0.052], ["O", "9b", 0.1551, 0.682, 0.117], ["O", "9b", 0.1614, 0.6882, 0.8304], ["O", "9b", 0.1718, 0.465, 0.3292], ["O", "9b", 0.182, 0.4631, 0.6169]], "relaxed_in": "r²SCAN", "before_relaxation": {"source": "a guess, made by putting other elements into another crystal's structure, and relaxing or resizing it with learned potentials", "space_group": "R3", "cell": {"a": 8.618, "c": 22.117}, "sites": [["Ga", "3a", 0, 0, 0], ["Nb", "3a", 0, 0, 0.2183], ["Nb", "3a", 0, 0, 0.4992], ["Nb", "3a", 0, 0, 0.716], ["P", "9b", 0.0033, 0.725, 0.1056], ["P", "9b", 0.0103, 0.2918, 0.6084], ["O", "9b", 0.0183, 0.1958, 0.2666], ["O", "9b", 0.0197, 0.1935, 0.5516], ["O", "9b", 0.0406, 0.8344, 0.7641], ["O", "9b", 0.047, 0.842, 0.0511], ["O", "9b", 0.158, 0.6869, 0.1167], ["O", "9b", 0.1629, 0.6906, 0.8304], ["O", "9b", 0.1678, 0.4674, 0.3296], ["O", "9b", 0.1802, 0.4656, 0.6149]]}}, "notes_on_the_results": {"notes": ["Through its 6 O, Ga shares corners with 6 P. Through its 6 O, each Nb shares corners with 6 P. Through its 4 O, each P shares corners with 1 Ga and 3 Nb.", "The formation energy is relative to α-Ga, bcc Nb, black P (measured enthalpies usually start from red P or else from white P, which lies higher) and O₂ molecules.", "The relaxed crystal is itself among the listed phases, one built by analogy with a form of AlNb₃P₆O₂₄.", "No moments survive from a start with parallel spins.", "The band gap is indirect, from a point near k = (0, 0.13, 0.27) to the zone-boundary point k = (0, 0, 1.5). The least direct gap lies at a point near k = (0.08, 0.2, 0.41). Here k is in the reciprocal axes of the conventional cell."]}, "run_times": {"relaxation_and_ground_state": ["The learned potential PET-MAD, first guess at the structure, which DFT may not use (34 atoms): 24 s on 4 vCPUs (AMD EPYC).", "r²SCAN single point, 2 runs (34 atoms): 15 s (25 k-points, spin-polarised) and 18 s (98 k-points) on 16 vCPUs (AMD EPYC).", "r²SCAN relaxation (34 atoms, 25 k-points, 7 steps): 18 s on 16 vCPUs (AMD EPYC).", "r²SCAN single point with band energies, 3 runs (34 atoms, 25 k-points): from 19 s (bands at 22 k-points) to 27 s (bands at 43 k-points) on 16 vCPUs (AMD EPYC), summing to 71 s.", "Together these used 34 vCPU-minutes."]}}